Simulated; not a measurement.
{"formula": "Ba2Ge2Te5", "space_group": "Pna2_1", "property": "point defect", "of": {"defect": "Te vacancy", "site": ["Te", "4a", 0.0811, 0.7013, 0.5549]}, "method": {"name": "DD-RSH-CAM supercell at one k-point, with the atoms held where r²SCAN+rVV10 left them after a search in PBEsol, and corrected for its size", "program": "VASP 6.6.1, with our DFT code for the band gap and the permittivities, and pydefect 0.10.1 for the correction", "known_error": "Seven anion vacancies' levels were 0.2 eV from measured ones on average."}, "notes": ["Charges from +2 to −2 were calculated, in a supercell of 72 atoms whose images lie 13.6 Å apart. There, at one mean-value k-point, away from Γ, VASP relaxed eleven defect structures with PBEsol, and then, with r²SCAN+rVV10, the best at each charge that the defect held. A relaxation stops, often at its first step in the second functional, once it is predicted to gain under 4 meV more in the first or 8 meV in the second, and that gain is counted. One that runs out of steps may have up to 50 meV left. The size correction (after Kumagai and Oba) uses a static permittivity of 13.5 to 14.6 by axis. Of three sites it is on the one that is lowest at a charge of 0, by 0.30 and 0.46 eV in PBEsol. Its other charges were started only there, and on another site its levels may differ. Of the five sites that Te has, only three were calculated.", "Only the nearest neighbours are listed, so longer bonds may be left out.", "The remaining notes are on the crystal's structure and ground state.", "Without spin–orbit coupling, a narrow gap in r²SCAN+rVV10 of a compound of Sb, Te, Hg or Tl can be too wide as well as too narrow."], "caution": "Some of these results are doubtful; see the notes after them.", "structure": {"cell": {"a": 13.426, "b": 9.211, "c": 9.993}, "sites": [["Ba", "4a", 0.1658, 0.1044, 0], ["Ba", "4a", 0.181, 0.0613, 0.4829], ["Ge", "4a", 0.0223, 0.3213, 0.6901], ["Ge", "4a", 0.0634, 0.5246, 0.3563], ["Te", "4a", 0.0044, 0.9545, 0.2382], ["Te", "4a", 0.0551, 0.6774, 0.9483], ["Te", "4a", 0.0811, 0.7013, 0.5549], ["Te", "4a", 0.2116, 0.3766, 0.2624], ["Te", "4a", 0.2151, 0.3441, 0.7178]], "relaxed_in": "r²SCAN+rVV10", "starting_structure": "a calculated one from the Materials Project"}, "values": {"host_band_gap_eV": 1.49, "stable_charges": [2, 0], "further_charges_may_be_stable": true, "transition_levels": [{"charges": "+2/0", "above_valence_band_eV": 0.56, "below_conduction_band_eV": 0.93}]}, "ground_state": {"method": "r²SCAN+rVV10", "program": "our DFT code", "energy_above_hull_meV_per_atom": 0, "magnetic_order": "none"}, "notes_on_the_results": {"notes": ["From another starting structure this defect rearranged the whole cell, so a lower form exists, its energies are upper limits, and its levels may be wrong.", "VASP then ran DD-RSH-CAM on three of the defect's structures and on the perfect cell, with the atoms held. Those are the states that were stable in r²SCAN or might become so, and the hybrid hasn't tested any other charge. The valence-band top is the perfect cell's highest level, moved by r²SCAN's step from its k-point to the true top, and the gap of 1.5 eV is DD-RSH-CAM's by our DFT code. These values leave out spin–orbit coupling, which narrows the ground state's gap by 0.04 eV. DD-RSH-CAM's share of exact exchange falls from 100% at short range to 11% at long range, which is the inverse of the crystal's electronic permittivity, and is half way between at 0.4 Å.", "As the Fermi level rises through the gap, the defect's charge seems to go from +2 to 0. (+2/0) lies 0.56 eV above the valence-band top and 0.93 eV below the conduction-band bottom. It takes more than one electron at once (negative U), and there the charge +1 lies 0.51 eV higher. No negative state was found to be stable in the gap.", "Counting from the valence-band top, the study from r²SCAN+rVV10's energies, in HSE06's gap of 1.3 eV, has (+2/0) at 0.42 eV. That puts (+2/0) 0.93 eV below HSE06's conduction-band bottom.", "At a charge of 0, its nearest Ge (at first 2.58 Å away) moves about 0.35 Å inwards. At a charge of +2, one Ge atom nearby moves 1.4 Å away from the site, and then has 1 Ge at 2.47 Å and 3 Te at 2.55 to 2.71 Å.", "The study in r²SCAN has these doubts, which the hybrid hasn't tested. A separate search, for the crystal's doping limits, found this defect lower, with a formation energy at the valence-band top of 3.17 eV at a charge of −2, though perhaps on another site. So a stable charge or a level may be missing or wrong here.", "The remark that a lower form exists rests on a run at a charge of +4, beyond the charges that were calculated here. So a further charge may be stable, but that doesn't show a lower form at any of these."]}, "run_times": {"this_property": ["Our DFT code, r²SCAN DFPT permittivity and Born charges with their ground state (36 atoms, 24 k-points, further k-points of its own for the field's response): 2.8 min on 16 vCPUs (AMD EPYC).", "Our DFT code, RPA@r²SCAN dielectric matrix at one q-point with its ground state (36 atoms, 1 k-point, 5,156 empty bands, 100 eV screening cutoff): 11 min on 16 vCPUs (Intel Xeon).", "Our DFT code, DD-RSH-CAM single point (36 atoms, 4 k-points): 8.2 min on 32 vCPUs (Intel Xeon).", "Our DFT code, DD-RSH-CAM's screened stand-in single point with band energies (36 atoms, 4 k-points, bands at 3 k-points): 14 min on 32 vCPUs (Intel Xeon).", "Our DFT code, r²SCAN single point (36 atoms, 8 k-points): 46 s on 4 vCPUs (AMD EPYC).", "Our DFT code, r²SCAN single point (36 atoms, 36 k-points): 34 s on 16 vCPUs (AMD EPYC).", "Our DFT code, r²SCAN single point with band energies, 4 runs (36 atoms, 8 k-points): from 39 s (bands at 14 k-points) to 1.8 min (bands at 53 k-points) on 16 vCPUs (AMD EPYC), summing to 4.3 min.", "Our DFT code, HSE06 single point with band energies (36 atoms, 4 k-points, bands at 3 k-points): 6.3 min on 32 vCPUs (Intel Xeon).", "Our DFT code, r²SCAN single point with band energies (36 atoms, 24 k-points, bands at 4 k-points): 44 s on 16 vCPUs (Intel Xeon).", "Our DFT code, r²SCAN DFPT Γ-point phonons, permittivity and Born charges with their ground state (36 atoms, 24 k-points, further k-points of its own for the field's response): 23 min on 16 vCPUs (Intel Xeon).", "pydefect, finite-size charge corrections, 11 runs: 2 to 4 s each on 4 vCPUs, summing to 29 s.", "Its runs, timed or not, include those on the perfect crystal, and the semilocal search for the defect's structures."]}}